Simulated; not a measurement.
{"formula": "CaMgPd2", "space_group": "P4/mmm", "property": "orbital make-up of the electronic states", "method": {"name": "r²SCAN, with Löwdin's projections of the states", "program": "our DFT code", "known_error": "In our tests on 61 crystals, our DFT code and VASP agreed within 0.05 eV on a centre and 1 point on a share nine times in ten, but another choice of orbitals often changes a share by 10 to 60% of itself, and typically moves a centre by 0.1 eV, or by 0.3 for an early metal's d and 0.7 for a metal's p."}, "notes": ["Our DFT code projects the states on free atoms' orbitals, made orthogonal by Löwdin's method, and our own script averages over energy, so counts and shares are approximate.", "A shell's centre is the mean energy of the middle 80% of its filled states, over all its element's atoms, and its marks are the means around their 10% and 90% points. Its count includes its share of the bonds, so a formally empty shell has one too.", "Energies are from the Fermi level, and states are counted down to −12 eV. A shell may have gaps between its marks, so its centre is a mean and needn't be a level. Weight in a distant band can pull a mark far out, and the centre too.", "Densities of states are of both spins, and are converged to about 5%, except beside narrow peaks and in dips. Those at the Fermi level are averaged over about 0.1 eV, so beside a steep edge they take in its tail.", "The empty d shell of Ca is projected on for the shares, and not for the counts.", "The d shell of Ca is wide enough to take in part of the neighbours' states, so its weight at the Fermi level can be too high."], "caution": "Some of these results are doubtful; see the notes after them.", "values": {"filled_shells": {"Pd 4d": {"electrons_per_atom": 9.7, "centre_eV": -2.99, "lower_mark_eV": -4.0, "upper_mark_eV": -2.1}}, "states_at_the_fermi_level_per_eV_per_atom": 0.39, "mean_states_per_eV_per_atom_in_ranges_from_the_fermi_level": {"−1.5 to 0 eV": 0.29, "−0.3 to 0 eV": 0.31, "0 to 0.3 eV": 0.43, "0 to 1.5 eV": 0.4}, "shares_at_the_fermi_level_percent": {"Ca 3d": 25, "Pd 4d": 20, "the rest": 55}, "states_at_the_fermi_level_per_eV_per_atom_of_its_element": {"Ca 3d": 0.39, "Pd 4d": 0.15}}, "structure": {"cell": {"a": 3.296, "c": 6.816}, "sites": [["Ca", "1a", 0, 0, 0], ["Mg", "1b", 0, 0, 0.5], ["Pd", "2h", 0.5, 0.5, 0.2839]], "relaxed_in": "r²SCAN", "starting_structure": "a calculated one from the Alexandria database"}, "ground_state": {"method": "r²SCAN", "program": "our DFT code", "energy_above_hull_meV_per_atom": 50, "magnetic_order": "none"}, "notes_on_the_results": {"notes": ["Within 1.5 eV of the Fermi level the density of states, per eV and atom and averaged over about 0.1 eV, is highest (0.44) at +0.20 eV. Within 1.5 eV of the Fermi level it is lowest (0.24) at −1.00 eV.", "The rest of the states lies in shells that aren't named, such as most elements' outer s, or in no orbital, as between the atoms. At the Fermi level it is so large that the named shells are a poor description. Most metals' empty p shells aren't projected on, so their neighbours' counts and shares take in part of that weight."]}, "run_times": {"this_property": ["Our DFT code, r²SCAN single point with density of states, 2 runs (4 atoms, 605 k-points, 4,000-point k-mesh for the density of states): 23 to 24 s each on 4 vCPUs (AMD EPYC).", "Of these, the runs added for the analysis of the shells (methods run: r²SCAN) used 96 vCPU-seconds.", "Of these, the runs added for the analysis of the Fermi level (methods run: r²SCAN) used 92 vCPU-seconds.", "A calculation may also rest on runs that weren't added for it."]}}